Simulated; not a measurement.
{"formula": "NiAu8Zn2", "space_group": "C2/m", "property": "Mössbauer parameters", "of": {"nucleus": "197Au"}, "method": {"name": "r²SCAN", "program": "dft", "known_error": "Those of linear gold(I) were 11 to 38% too small, and those of square-planar gold(III) up to 1.9 mm/s off, most of all where the measured one is near zero. These runs use the DFT code's usual PAW data, as the ground state did."}, "notes": ["The hyperfine field rests on the calculated magnetic order, leaves out its orbital and dipolar parts, which can be as large, and isn't given as a value. It has hardly been tested at this nucleus, and may be several times off.", "Spin–orbit coupling is left out, which can move the gradients at and beside Au. In our tests it moved some heavy elements' by next to nothing, and Bi's in Bi₂Se₃ by over half.", "The gradients are those of the magnetic state, whose order, uneven filling of the orbitals or slight distortion can give a site a gradient or an asymmetry that the structure's symmetry forbids.", "Where the asymmetry is near 1, the signs and Vzz's axis say little."], "caution": "Some of these results are doubtful; see the notes after them.", "values": {"sites": {"Au1": {"isomer_shift_mm_per_s": null, "quadrupole_splitting_mm_per_s": 0.91, "Vzz_1e21_V_per_m2": 8.42, "asymmetry": 0.31, "Vzz_axis": "at 57° to its shortest bond (to Zn)", "contact_hyperfine_field_T": null}, "Au2": {"isomer_shift_mm_per_s": null, "quadrupole_splitting_mm_per_s": 0.25, "Vzz_1e21_V_per_m2": 2.03, "asymmetry": 0.98, "contact_hyperfine_field_T": null}, "Au3": {"isomer_shift_mm_per_s": null, "quadrupole_splitting_mm_per_s": 0.99, "Vzz_1e21_V_per_m2": 8.71, "asymmetry": 0.65, "Vzz_axis": "at 37° to its shortest bond (to Zn)", "contact_hyperfine_field_T": null}, "Au4": {"isomer_shift_mm_per_s": null, "quadrupole_splitting_mm_per_s": 0.47, "Vzz_1e21_V_per_m2": 4.33, "asymmetry": 0.38, "Vzz_axis": "at 38° to its shortest bond (to Zn)", "contact_hyperfine_field_T": null}}}, "structure": {"cell": {"a": 14.279, "b": 4.093, "c": 6.438, "beta": 108.01}, "sites": [["Ni", "2a", 0, 0, 0], ["Au", "4i", 0.099, 0, 0.4522], ["Au", "4i", 0.1754, 0, 0.9189], ["Au", "4i", 0.3535, 0, 0.7962], ["Au", "4i", 0.4591, 0, 0.2612], ["Zn", "4i", 0.2804, 0, 0.3488]], "relaxed_in": "r²SCAN", "starting_structure": "a calculated one from the Alexandria database"}, "ground_state": {"method": "r²SCAN", "program": "dft", "energy_above_hull_meV_per_atom": 49, "magnetic_order": "antiferromagnetic", "kind_of_order_is_decided_in_this_method": false}, "notes_on_the_results": {"notes": ["The parameters are for atoms at rest. Velocities are for the γ ray of 77.3 keV. The splitting has the sign of eQVzz, for the ground level's tabulated quadrupole moment Q of +547 mb (Stone, IAEA, INDC(NDS)-0833, 2021). A site's number counts its element's sites in the structure's order.", "At Au1 the isomer shift comes out as +0.49 mm/s.", "At Au1 the calculation gives a contact hyperfine field of size 2.5 T.", "At Au2 the isomer shift comes out as +0.44 mm/s.", "At Au2, a coarser mesh of k-points changes the quadrupole splitting by 0.04 mm/s.", "At Au2 the asymmetry is so near 1 that the quadrupole splitting and Vzz have no sign.", "At Au2 the calculation gives a contact hyperfine field of size 11.2 T.", "At Au3 the isomer shift comes out as +0.56 mm/s.", "At Au3 the calculation gives a contact hyperfine field of size 4.6 T.", "At Au4 the isomer shift comes out as +0.17 mm/s.", "At Au4 the calculation gives a contact hyperfine field of size 7.1 T.", "By Löwdin's projections in the DFT code, Au1's d orbitals hold 9.77 electrons, and dxy + dx²−y² − (dxz + dyz)/2 − dz² is −0.01, with z along the axis of Vzz; Au3's d orbitals hold 9.77 electrons, and dxy + dx²−y² − (dxz + dyz)/2 − dz² is −0.01, with z along the axis of Vzz; Au4's d orbitals hold 9.77 electrons, and dxy + dx²−y² − (dxz + dyz)/2 − dz² is −0.01, with z along the axis of Vzz. These counts move charge from anions to cations, so they compare only between sites with like neighbours, and to about 0.03 electron. A positive imbalance makes Vzz more positive, but uneven p orbitals, which aren't counted, often outweigh it.", "The isomer shift is against a source in Pt, from the density at the nucleus by a straight line that is fitted to the measured shifts of 12 sites. It misses those by nearly a fifth of their range, so the shift isn't given as a value.", "The remaining notes are on the crystal's structure and ground state.", "The magnetic order is undecided, since the lowest states are too close to rank with confidence. Only some starts reach its moments, and DFT often gives such a metal moments that the real one lacks, so this one's may not be real."]}, "run_times": {"this_property": ["r²SCAN single point with electric field gradients (22 atoms, 576 k-points, spin-polarised): 7.8 min on 16 vCPUs (Intel Xeon).", "r²SCAN single point with electric field gradients on a coarser k-mesh as a check (22 atoms, 240 k-points, spin-polarised): 2.8 min on 16 vCPUs (Intel Xeon).", "r²SCAN single point (22 atoms, 288 k-points, spin-polarised): 2.3 min on 16 vCPUs (AMD EPYC).", "Together these used 3.4 vCPU-hours."]}}